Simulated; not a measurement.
{"formula": "Cs3NaU3S8", "space_group": "R-3m", "property": "effective masses", "method": {"name": "r²SCAN+rVV10 without spin–orbit coupling or phonons, as the bare bands' conductivity masses, averaged over each edge's carriers at 300 K", "program": "The DFT code and BoltzTraP2 26.3.1"}, "notes": ["A carrier's mass is the harmonic mean over directions.", "The distance to the next band is the least at one k-point, among the states within 0.1 eV of the edge.", "A density-of-states mass is that of one band with both spins which would hold as many carriers.", "Spin–orbit coupling splits a degenerate valence top, and can make the holes' density-of-states mass lighter.", "The moments are held in their order, which a real crystal may have lost at 300 K. Another order, even of nearly the same energy, can halve or double a heavy mass.", "Values are capped at 50 mₑ. A heavier mass is only rough, and the interpolation's noise can make it far too light.", "In reality an actinide's 5f bands are much changed by spin–orbit coupling and by correlation, which are left out, so the figures for any edge that is made of them are only a rough guide.", "Coordinates of k are in the reciprocal axes of the conventional cell.", "The remaining notes are on the crystal's structure and ground state.", "A partly filled 5f shell has several states in r²SCAN, and a calculation can end in one that is up to 0.1 eV per atom above the lowest, with another gap and another ranking of the magnetic orders.", "The ground state's moments on uranium are the spins alone, without the orbital moments that spin–orbit coupling brings. The real moments on uranium, and their order, may be quite different, or they may vanish.", "r²SCAN puts the filled 5f levels of uranium too high and the empty ones too low, so the real gap may be much wider than r²SCAN's.", "With spin–orbit coupling a gap in r²SCAN+rVV10 is usually too narrow, so it needn't be nearer the real one than the gap without.", "r²SCAN+rVV10 can choose the wrong magnetic order, or give one to a crystal that really has none."], "caution": "Some of these results are doubtful; see the notes after them.", "values": {"electron_mass_mₑ": 4.2, "electron_masses_by_direction_mₑ": {"in the ab plane": 2.8, "along c": "over 50"}, "electron_density_of_states_mass_mₑ": 6.0, "effective_density_of_conduction_states_at_300_K_per_cm3": 3.7e+20, "conduction_bottom_at": "near k = (0.34, 0.34, 0)", "distance_to_the_next_conduction_band_of_its_spin_eV": 0.02, "distance_to_the_conduction_bottom_of_the_other_spin_eV": 0.87, "hole_mass_mₑ": 11, "hole_masses_by_direction_mₑ": {"in the ab plane": 7.5, "along c": "over 50"}, "hole_density_of_states_mass_mₑ": 8.4, "effective_density_of_valence_states_at_300_K_per_cm3": 6.1e+20, "valence_top_at": "Γ", "distance_to_the_next_valence_band_of_its_spin_eV": 0.0, "distance_to_the_valence_top_of_the_other_spin_eV": 1.48}, "structure": {"cell": {"a": 8.157, "c": 23.989}, "sites": [["Cs", "9d", 0.5, 0, 0.5], ["Na", "3a", 0, 0, 0], ["U", "9e", 0.5, 0, 0], ["S", "6c", 0, 0, 0.2722], ["S", "18h", 0.1554, 0.8446, 0.6068]], "relaxed_in": "r²SCAN+rVV10", "starting_structure": "a calculated one from the Alexandria database"}, "ground_state": {"method": "r²SCAN+rVV10", "program": "dft", "energy_above_hull_meV_per_atom": 19, "magnetic_order": "ferromagnetic", "kind_of_order_is_decided_in_this_method": false}, "notes_on_the_results": {"notes": ["Electrons, whose edge lies at a point near k = (0.34, 0.34, 0): 2.78 mₑ in the ab plane and 2000 along c, with a harmonic mean of 4.17. Their density-of-states mass, that of one band with both spins which would hold as many carriers as all their valleys do, is 6.01 mₑ. At the edge's own wavevector, the next band of its spin lies 0.17 eV higher. Among the states within 0.1 eV of the edge, that vertical distance falls to about 0.02 eV. The other spin's edge lies about 0.87 eV higher.", "Holes, whose edge lies at Γ: 7.53 mₑ in the ab plane and 830 along c, with a harmonic mean of 11.2. Their density-of-states mass, that of one band with both spins which would hold as many carriers as all their valleys do, is 8.37 mₑ. Two bands of one spin meet at the edge, to within 5 meV. The other spin's edge lies about 1.48 eV lower.", "HSE06 puts the conduction bottom at Γ, so the electrons' masses may differ from these.", "The gap of these bands, 0.52 eV, is well under HSE06's, 2.37, so their edges may be other states than the real ones, or have other shapes.", "The remaining notes are on the crystal's structure and ground state.", "The magnetic order is undecided, since the lowest states are too close to rank with confidence."], "on_the_method": {"known_error": "We have no test on magnets or on bands as narrow as its electrons' and holes', whose masses depend strongly on the functional, and whose real carriers often hop as small polarons."}}, "run_times": {"this_property": ["r²SCAN+rVV10 single point with band energies, 6 runs (15 atoms, 98 k-points, spin-polarised): from 22 s (bands at 1 k-point) to 2.1 min (bands at 320 k-points) on 16 vCPUs (Intel Xeon), summing to 6.9 min.", "BoltzTraP2, band interpolation and Boltzmann transport (15 atoms, 11 bands, 377 irreducible k-points): 5 s on 4 vCPUs (AMD EPYC).", "Together these used 1.8 vCPU-hours."]}}